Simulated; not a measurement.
{"formula": "W3MoSe8", "space_group": "P-6m2", "property": "phonon spectrum", "method": {"name": "harmonic phonons by finite displacements in r²SCAN+rVV10", "program": "The DFT code for the forces and phonopy 4.13 for the interpolation, with our own scripts for the force constants and sums", "known_error": "In our tests of r²SCAN on insulators without moments, the highest optical frequency at Γ, without any longitudinal shift, was typically 1.3% from the measured one (91 crystals) and the entropy at 298 K 1.2% (62), with nine in ten within about 6 and 4%, but one soft polar mode was 30% too low."}, "notes": ["The force constants are from frozen waves at 8 distinct wavevectors, on a superlattice that is at least 11 Å across.", "The LO–TO splitting is from Born charges and ε∞ found by perturbation theory with r²SCAN.", "The sums over the modes are given whether or not the crystal survives to each temperature, and leave out anharmonicity and thermal expansion.", "An instability between the calculated wavevectors could be missed, as could a weak one to a uniform strain.", "The Debye temperature is that of a Debye spectrum with the same mean frequency, and can lie far from the usual one, which rests on the sound waves.", "The dispersion's lines are in the reciprocal axes of the conventional cell, and run from Γ up to the wave that doubles the primitive cell. A point with * is interpolated, which is least sure for the lowest branches, and can make a real mode imaginary. At ζ = 0 the longitudinal modes have their shift for that direction.", "The values leave out spin–orbit coupling."], "caution": "Some of these results are doubtful; see the notes after them.", "values": {"has_imaginary_modes": null, "highest_frequency_cm-1": 355, "optical_frequencies_at_gamma_cm-1": [15, 15, 16, 16, 23, 23, 26, 28, 39, 169, 169, 175, 175, 175, 175, 176, 176, 245, 248, 248, 248, 248, 248, 248, 251, 253, 254, 287, 287, 308, 309, 310, 355], "frequencies_at_zone_boundary_cm-1": {"A": [8, 8, 9, 9, 14, 15, 20, 20, 22, 22, 34, 37, 169, 169, 175, 175, 175, 175, 176, 176, 245, 248, 248, 248, 248, 248, 248, 251, 253, 254, 287, 287, 309, 309, 310, 355], "M": [99, 100, 101, 111, 123, 125, 127, 129, 130, 131, 138, 163, 185, 193, 194, 194, 206, 212, 214, 217, 223, 232, 232, 232, 241, 241, 242, 259, 259, 259, 266, 266, 266, 282, 295, 298], "L": [99, 100, 101, 111, 123, 125, 127, 129, 130, 131, 138, 163, 185, 193, 194, 194, 206, 212, 215, 216, 223, 232, 232, 232, 241, 241, 242, 259, 259, 259, 266, 266, 266, 282, 295, 298]}, "dispersion_cm-1": {"(ζ, 0, 0)": {"ζ = 0": [0, 0, 0, 15, 15, 16, 16, 23, 23, 26, 28, 39, 169, 169, 175, 175, 175, 175, 176, 176, 245, 248, 248, 248, 248, 248, 249, 251, 253, 254, 287, 288, 308, 309, 310, 355], "ζ = 1/4*": [68, 68, 69, 75, 78, 79, 80, 86, 111, 112, 113, 130, 177, 185, 185, 186, 201, 208, 209, 210, 224, 225, 225, 225, 245, 245, 246, 265, 266, 268, 280, 281, 281, 288, 295, 327], "ζ = 1/2": [99, 100, 101, 111, 123, 125, 127, 129, 130, 131, 138, 163, 185, 193, 194, 194, 206, 212, 214, 217, 223, 232, 232, 232, 241, 241, 242, 259, 259, 259, 266, 266, 266, 282, 295, 298]}, "(ζ, ζ, 0)": {"ζ = 0": [0, 0, 0, 15, 15, 16, 16, 23, 23, 26, 28, 39, 169, 169, 175, 175, 175, 175, 176, 176, 245, 248, 248, 248, 248, 248, 249, 251, 253, 254, 287, 288, 308, 309, 310, 355], "ζ = 1/3": [101, 101, 101, 127, 129, 129, 130, 143, 144, 144, 145, 165, 197, 205, 206, 206, 208, 209, 216, 216, 216, 218, 219, 219, 250, 250, 250, 253, 253, 254, 258, 258, 258, 277, 288, 302], "ζ = 1/2": [99, 100, 101, 111, 123, 125, 127, 129, 130, 131, 138, 163, 185, 193, 194, 194, 206, 212, 214, 217, 223, 232, 232, 232, 241, 241, 242, 259, 259, 259, 266, 266, 266, 282, 295, 298]}, "(0, 0, ζ)": {"ζ = 0": [0, 0, 0, 15, 15, 16, 16, 23, 23, 26, 28, 39, 169, 169, 175, 175, 175, 175, 176, 176, 245, 248, 248, 248, 248, 248, 248, 251, 253, 254, 287, 287, 309, 309, 310, 355], "ζ = 1/4*": [4, 4, 7, 12, 12, 19, 19, 21, 22, 22, 32, 39, 169, 169, 175, 175, 175, 175, 176, 176, 245, 248, 248, 248, 248, 248, 248, 251, 253, 254, 287, 287, 309, 309, 310, 355], "ζ = 1/2": [8, 8, 9, 9, 14, 15, 20, 20, 22, 22, 34, 37, 169, 169, 175, 175, 175, 175, 176, 176, 245, 248, 248, 248, 248, 248, 248, 251, 253, 254, 287, 287, 309, 309, 310, 355]}}, "density_of_states": {"bin_width_cm-1": 20, "percent_of_modes": [0, 1, 2, 3, 5, 10, 10, 2, 2, 9, 14, 9, 13, 11, 8, 2, 1, 0]}, "mean_frequency_cm-1": 194, "mean_frequency_by_element_cm-1": {"W": 168, "Mo": 235, "Se": 198}, "debye_temperature_of_the_mean_frequency_K": 372, "widest_gap_cm-1": 0, "zero_point_energy_meV_per_atom": 36.0, "vibrational_free_energy_meV_per_atom": {"50 K": 36, "100 K": 33, "200 K": 17, "298 K": -9, "600 K": -132, "1000 K": -354}, "vibrational_entropy_J_per_K_mol_atoms": {"50 K": 2.5, "100 K": 8.9, "200 K": 21.2, "298 K": 30.0, "600 K": 46.7, "1000 K": 59.3}, "isochoric_heat_capacity_J_per_K_mol_atoms": {"50 K": 5.2, "100 K": 13.7, "200 K": 21.0, "298 K": 23.0, "600 K": 24.4, "1000 K": 24.8}, "isochoric_specific_heat_at_298_K_J_per_g_K": 0.216, "mean_on_site_force_constant_N_per_m": {"W": 375, "Mo": 357, "Se": 201}, "rms_displacement_along_one_axis_at_298_K_Å": null, "rms_displacement_along_one_axis_at_0_K_Å": null, "rms_displacement_by_axis_at_298_K_Å": null}, "structure": {"cell": {"a": 3.301, "c": 26.271}, "sites": [["W", "1a", 0, 0, 0], ["W", "2h", "1/3", "2/3", 0.2502], ["Mo", "1b", 0, 0, 0.5], ["Se", "2g", 0, 0, 0.1869], ["Se", "2g", 0, 0, 0.3136], ["Se", "2h", "1/3", "2/3", 0.0634], ["Se", "2h", "1/3", "2/3", 0.4369]], "relaxed_in": "r²SCAN+rVV10", "starting_structure": "an ordered model of a disordered alloy, made by putting other elements into a structure from the Materials Project or the Crystallography Open Database and relaxing it with the learned potential PET-OMat"}, "ground_state": {"method": "r²SCAN+rVV10", "program": "dft", "energy_above_hull_meV_per_atom": 1, "magnetic_order": "none"}, "notes_on_the_results": {"notes": ["The optical frequencies at Γ are without the shift of the longitudinal modes, which takes none above the highest.", "The zone's boundary is listed only where a wave doubles the cell. The softest mode there has 54% of its kinetic energy on W and 46% on Se, and moves the atoms mostly perpendicular to c.", "The spectrum has no gap wider than 6 cm⁻¹.", "A mode at Γ or on the zone's boundary is too soft, beside the calculation's noise, to be sure of its frequency or that it's real, so the displacements are unsettled and may be far off, and the sums at 50 to 200 K are less sure than the rest.", "The remaining notes are on the crystal's structure and ground state.", "At its size, the gap in r²SCAN+rVV10 is typically 20 to 40% too narrow, by our tests, and can be under half the real one."]}, "run_times": {"this_property": ["r²SCAN+rVV10 single point (12 atoms, 216 k-points): 30 s on 4 vCPUs (AMD EPYC).", "r²SCAN+rVV10 single point, 75 runs: from 20 s (12 atoms, 216 k-points) to 5.4 min (72 atoms, 36 k-points) on 16 vCPUs (AMD EPYC), summing to 2.2 h.", "r²SCAN DFPT permittivity and Born charges with their ground state (12 atoms, 200 k-points, further k-points of its own for the field's response): 48 s on 16 vCPUs (AMD EPYC).", "phonopy, phonon spectrum and thermal properties from given force constants (12 atoms): 3 s on 4 vCPUs (AMD EPYC).", "phonopy, phonon density of states from given force constants (12 atoms): 3 s on 4 vCPUs (AMD EPYC).", "phonopy, phonon dispersion from given force constants (12 atoms): 2 s on 4 vCPUs (AMD EPYC).", "Together these used 35 vCPU-hours."]}}